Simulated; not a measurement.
{"material": "amorphous Zr₀.₉Ti₀.₁O₂ on monolayer MoSe₂", "family": "amorphous insulators on monolayer channels", "design": {"channel": "MoSe2", "host": "Zr", "guest": "Ti", "share": 0.1, "nitrogen": 0}, "what": "one periodic stack of amorphous Zr₀.₉Ti₀.₁O₂ and monolayer MoSe₂, with two interfaces", "formula": "Mo12Ti4Zr36H8O84Se24", "method": "A stack is periodic, with one perfect trigonal prismatic sheet of 12 formula units between the two faces of a film of the insulator. The film was melted and quenched alone by the learned potential PET-MAD, with every mass set to 25 u, and four hydrogens on each face, which extra anions balance (two H₂O in an oxide). Restraints kept it within 21 Å, the anions apart, and each hydrogen on an anion near its face. That potential, with D3's dispersion, laid the sheet on the film and set the stack's height. Then r²SCAN+rVV10 relaxed its atoms for up to about eight steps at Γ, and r²SCAN at one other k-point lined up the sheet and the film's middle by the potentials at their atoms. The insulator's edges are medians over 6 cells of the glass alone, which PET-MAD quenched and r²SCAN relaxed. They are from PBE0 with 1/ε∞ of exact exchange, in one snapshot of PET-MAD's zero-point and 300 K vibrations. The sheet is cut from the 2H crystal, as r²SCAN+rVV10 relaxes that. Its edges are the free sheet's in HSE06, each moved as spin–orbit coupling moves r²SCAN's. The code is our DFT code, but for the crystal, the spin–orbit shifts and the glass's ε∞, which are VASP's.", "check_against_measurements": {"summary": "This method failed its check, against 20 barriers for holes by photoemission on MoS₂ and WS₂ of one or more layers. A change of insulator was 1.31 eV off (root mean square), where 0.5 was allowed and predicting no change gives 1.28. The values were 1.0 eV off, and the worst, one each of TiO₂ and ZnO, 2.5 eV. Three changes of channel on silica were 0.95 eV off, against 0.57. Six conduction edges by internal photoemission were from 0.4 eV too low to 1.4 eV too high. These figures are from before hydrogen was tethered to the anions in the melt. The channel's gap, which the barrier for electrons subtracts, is unchecked, as are the density, the permittivity and the bonds.", "properties": {}}, "caveats": ["The barriers rest on the dipoles of the film's faces, which the potential and the assumed amount of hydrogen set, and the standard errors leave that out. The potential feels no long-range field, and nothing keeps a film unpolarised. So a stack's barriers are for the film's middle, between faces whose own can differ by 2 eV. An insulator that is grown on a sheet may meet it quite differently, and its screening of the sheet's gap isn't included.", "A stack has a gap if r²SCAN gives it over 0.3 eV at its one k-point. The others are averaged in, and the mean is unsound if they are the majority.", "By our own rule, a cell is partly crystallised if its cations' strongest Bragg peak is over half a perfect crystal's. Glassy ones have 0.15 to 0.4 of it, and some lie between.", "The hybrid's gaps of these glasses can miss those of real films by about 2 eV either way. Silica's is 9.9 eV against a measured 8.9 (Afanas'ev and Stesmans, 2000).", "The quick quench leaves defects in some films, such as molecules of water, or silicon with under four anions."], "this_stack": {"electron_barrier_ev": 1.654, "hole_barrier_ev": 2.074, "r2scan_gap_at_one_k_point_ev": 1.991}, "mean_of_all_stacks": {"electron_barrier_ev": 1.371, "hole_barrier_ev": 2.355, "percent_with_a_gap": 100.0}, "partly_crystallised": false, "strongest_bragg_peak_of_the_cations": 0.27, "closest_pair_across_without_hydrogen": {"atoms": "Se–O", "angstrom": 2.99}, "hydrogens_on_no_anion": 0, "oxygens_with_two_or_more_hydrogens": 0, "quench_ps": 14.4, "structure_from_learned_potential": {"lattice_angstrom": [[11.46, 0.0, 0.0], [-5.73, 9.924, 0.0], [0.0, 0.0, 23.052]], "sites_fractional": [["Mo", 0.1268, 0.681, 0.0638], ["Se", 0.7941, 0.3495, 0.9928], ["Se", 0.7937, 0.3488, 0.1352], ["Mo", 0.294, 0.0166, 0.0639], ["Se", 0.9613, 0.6814, 0.9911], ["Se", 0.9605, 0.682, 0.1348], ["Mo", 0.1279, 0.1822, 0.0634], ["Se", 0.793, 0.8478, 0.9909], ["Se", 0.7928, 0.8472, 0.1333], ["Mo", 0.2925, 0.5138, 0.0639], ["Se", 0.9615, 0.1822, 0.9919], ["Se", 0.9597, 0.1805, 0.1351], ["Mo", 0.4598, 0.8491, 0.0633], ["Se", 0.1271, 0.5146, 0.9917], ["Se", 0.1263, 0.5144, 0.1359], ["Mo", 0.4601, 0.3483, 0.0634], ["Se", 0.1278, 0.0158, 0.9913], ["Se", 0.1257, 0.0141, 0.1343], ["Mo", 0.6257, 0.6802, 0.0629], ["Se", 0.2938, 0.3488, 0.9917], ["Se", 0.2939, 0.348, 0.1356], ["Mo", 0.7934, 0.0152, 0.0628], ["Se", 0.4586, 0.6811, 0.9918], ["Se", 0.4592, 0.6825, 0.1346], ["Mo", 0.6267, 0.1822, 0.0635], ["Se", 0.2927, 0.8496, 0.9931], ["Se", 0.2935, 0.8492, 0.1355], ["Mo", 0.7942, 0.5157, 0.0631], ["Se", 0.4606, 0.1823, 0.9915], ["Se", 0.4606, 0.1827, 0.1358], ["Mo", 0.9606, 0.8477, 0.0627], ["Se", 0.6268, 0.5146, 0.9911], ["Se", 0.6277, 0.5144, 0.1339], ["Mo", 0.9609, 0.3484, 0.0637], ["Se", 0.6268, 0.0154, 0.991], ["Se", 0.6272, 0.0156, 0.135], ["Zr", 0.3319, 0.3667, 0.7775], ["O", 0.8552, 0.1831, 0.7535], ["O", 0.2795, 0.8981, 0.6705], ["O", 0.1745, 0.3759, 0.7212], ["O", 0.4543, 0.1607, 0.7263], ["Zr", 0.0823, 0.9495, 0.3022], ["O", 0.3565, 0.5498, 0.7985], ["O", 0.7486, 0.7199, 0.6489], ["O", 0.9653, 0.0793, 0.5045], ["O", 0.0937, 0.9636, 0.6462], ["Zr", 0.8802, 0.2843, 0.3754], ["Zr", 0.6837, 0.4198, 0.3334], ["O", 0.0273, 0.6636, 0.6077], ["Zr", 0.1617, 0.861, 0.599], ["O", 0.8862, 0.6388, 0.7111], ["Zr", 0.8426, 0.7914, 0.7309], ["O", 0.0136, 0.155, 0.6617], ["O", 0.5578, 0.3575, 0.5076], ["Zr", 0.4612, 0.6939, 0.284], ["Zr", 0.9336, 0.0321, 0.4144], ["O", 0.3993, 0.4462, 0.5826], ["O", 0.7924, 0.0295, 0.5923], ["Zr", 0.7262, 0.1532, 0.5465], ["O", 0.5914, 0.8991, 0.8194], ["O", 0.5923, 0.9673, 0.5032], ["Zr", 0.2926, 0.8236, 0.354], ["O", 0.228, 0.8304, 0.447], ["O", 0.2191, 0.9964, 0.5341], ["O", 0.2882, 0.5055, 0.2882], ["O", 0.5119, 0.2742, 0.3885], ["O", 0.7429, 0.6078, 0.5301], ["Zr", 0.4133, 0.8052, 0.6539], ["O", 0.5248, 0.716, 0.696], ["O", 0.265, 0.9557, 0.7958], ["O", 0.5773, 0.6217, 0.2444], ["O", 0.3824, 0.7276, 0.48], ["O", 0.0302, 0.9448, 0.7565], ["O", 0.0177, 0.9063, 0.4481], ["Zr", 0.7689, 0.0825, 0.6753], ["Zr", 0.7792, 0.7715, 0.2777], ["O", 0.706, 0.2395, 0.4674], ["O", 0.747, 0.4197, 0.8257], ["Zr", 0.1931, 0.5555, 0.7366], ["O", 0.2343, 0.6237, 0.6538], ["O", 0.1439, 0.091, 0.3737], ["Zr", 0.333, 0.5649, 0.5378], ["Ti", 0.0811, 0.2711, 0.5114], ["Zr", 0.0236, 0.4716, 0.6003], ["O", 0.9894, 0.455, 0.6876], ["O", 0.9394, 0.2901, 0.5389], ["Ti", 0.4055, 0.8965, 0.4995], ["Zr", 0.2216, 0.0183, 0.4406], ["Zr", 0.2399, 0.3047, 0.6443], ["O", 0.9008, 0.0431, 0.8316], ["O", 0.2051, 0.6113, 0.3838], ["O", 0.9422, 0.8314, 0.5621], ["O", 0.3711, 0.8012, 0.282], ["O", 0.7575, 0.2311, 0.6305], ["Ti", 0.8719, 0.7689, 0.489], ["O", 0.0403, 0.3336, 0.3263], ["Zr", 0.5589, 0.116, 0.4059], ["Zr", 0.8881, 0.4881, 0.7511], ["O", 0.4205, 0.4414, 0.697], ["Zr", 0.9772, 0.0263, 0.592], ["O", 0.8925, 0.9118, 0.3392], ["Zr", 0.4076, 0.9151, 0.8098], ["Zr", 0.0984, 0.6217, 0.4545], ["O", 0.7706, 0.6086, 0.3048], ["O", 0.4779, 0.7051, 0.5923], ["O", 0.3491, 0.0347, 0.3634], ["O", 0.223, 0.1909, 0.7258], ["Zr", 0.1983, 0.4207, 0.3779], ["O", 0.656, 0.8651, 0.2631], ["O", 0.6423, 0.4536, 0.6361], ["O", 0.5708, 0.9857, 0.681], ["Zr", 0.7671, 0.4515, 0.4829], ["O", 0.8754, 0.4434, 0.3183], ["O", 0.7661, 0.839, 0.4558], ["Zr", 0.5684, 0.7883, 0.441], ["Zr", 0.393, 0.1899, 0.5433], ["O", 0.5231, 0.3514, 0.28], ["O", 0.154, 0.2455, 0.8244], ["O", 0.3108, 0.221, 0.4681], ["O", 0.0354, 0.2509, 0.4262], ["O", 0.2353, 0.4242, 0.4716], ["Ti", 0.5709, 0.2596, 0.7885], ["Zr", 0.4771, 0.4159, 0.4439], ["O", 0.1181, 0.8084, 0.3308], ["O", 0.2381, 0.1034, 0.264], ["O", 0.1587, 0.1921, 0.5678], ["O", 0.4697, 0.3319, 0.814], ["O", 0.3735, 0.2126, 0.6288], ["O", 0.8181, 0.95, 0.7156], ["O", 0.8418, 0.45, 0.5638], ["O", 0.0624, 0.5591, 0.7922], ["Zr", 0.3608, 0.2231, 0.3253], ["Zr", 0.2335, 0.0175, 0.7206], ["Zr", 0.5307, 0.7211, 0.7807], ["O", 0.424, 0.0677, 0.4751], ["Zr", 0.012, 0.1173, 0.7565], ["Zr", 0.7635, 0.0918, 0.8282], ["O", 0.7887, 0.0772, 0.3934], ["O", 0.6912, 0.6971, 0.7854], ["O", 0.5484, 0.1581, 0.5749], ["O", 0.6889, 0.2291, 0.343], ["Zr", 0.8279, 0.6127, 0.6084], ["O", 0.1642, 0.4064, 0.5875], ["O", 0.5288, 0.7049, 0.3622], ["O", 0.8346, 0.2446, 0.8826], ["O", 0.9335, 0.4393, 0.434], ["O", 0.6813, 0.5055, 0.4146], ["O", 0.5685, 0.1163, 0.8249], ["O", 0.9403, 0.6531, 0.4679], ["O", 0.1488, 0.5842, 0.5304], ["O", 0.3627, 0.7671, 0.7491], ["O", 0.5008, 0.5959, 0.4746], ["O", 0.3443, 0.8542, 0.5728], ["O", 0.3488, 0.3763, 0.3693], ["Zr", 0.5794, 0.2553, 0.6538], ["O", 0.9509, 0.8547, 0.2378], ["O", 0.3357, 0.7853, 0.8738], ["Zr", 0.5414, 0.5834, 0.6391], ["O", 0.4825, 0.9111, 0.3998], ["O", 0.7015, 0.3231, 0.7279], ["H", 0.9489, 0.534, 0.3132], ["H", 0.2095, 0.474, 0.2639], ["H", 0.554, 0.5278, 0.249], ["H", 0.6799, 0.9495, 0.2817], ["H", 0.115, 0.2318, 0.8625], ["H", 0.8056, 0.3101, 0.8783], ["H", 0.7336, 0.4709, 0.8554], ["H", 0.2403, 0.7255, 0.8781]]}, "structure_after_r2scan": {"lattice_angstrom": [[11.46, 0.0, 0.0], [-5.73, 9.924, 0.0], [0.0, 0.0, 23.052]], "sites_fractional": [["Mo", 0.0846, 0.6493, 0.0558], ["Se", 0.7508, 0.3168, 0.984], ["Se", 0.75, 0.316, 0.1285], ["Mo", 0.2513, 0.984, 0.0545], ["Se", 0.9178, 0.6484, 0.9833], ["Se", 0.9179, 0.6502, 0.1276], ["Mo", 0.0824, 0.1492, 0.0544], ["Se", 0.7498, 0.816, 0.9834], ["Se", 0.752, 0.8165, 0.1269], ["Mo", 0.2509, 0.4842, 0.0558], ["Se", 0.9156, 0.151, 0.9823], ["Se", 0.9177, 0.1493, 0.1281], ["Mo", 0.4177, 0.8169, 0.0557], ["Se", 0.0828, 0.4819, 0.9834], ["Se", 0.0835, 0.4822, 0.1281], ["Mo", 0.4169, 0.3149, 0.055], ["Se", 0.0834, 0.9825, 0.9822], ["Se", 0.0853, 0.9841, 0.126], ["Mo", 0.5837, 0.6488, 0.0561], ["Se", 0.2505, 0.3172, 0.9834], ["Se", 0.2498, 0.3153, 0.127], ["Mo", 0.7515, 0.9843, 0.0555], ["Se", 0.4186, 0.6508, 0.9838], ["Se", 0.4175, 0.6505, 0.1284], ["Mo", 0.5843, 0.1509, 0.0554], ["Se", 0.2507, 0.8156, 0.9833], ["Se", 0.2508, 0.8183, 0.1275], ["Mo", 0.7505, 0.4826, 0.0558], ["Se", 0.4183, 0.1497, 0.9823], ["Se", 0.4172, 0.1491, 0.1276], ["Mo", 0.9178, 0.816, 0.055], ["Se", 0.5842, 0.4831, 0.9834], ["Se", 0.5826, 0.4804, 0.1273], ["Mo", 0.9165, 0.3155, 0.056], ["Se", 0.5845, 0.9839, 0.9833], ["Se", 0.5845, 0.9849, 0.1274], ["Zr", 0.3411, 0.38, 0.7805], ["O", 0.8716, 0.1919, 0.7503], ["O", 0.2841, 0.9043, 0.6733], ["O", 0.1836, 0.3834, 0.7238], ["O", 0.4621, 0.1564, 0.7367], ["Zr", 0.0884, 0.9495, 0.3033], ["O", 0.3618, 0.5611, 0.7996], ["O", 0.755, 0.7198, 0.6532], ["O", 0.9701, 0.0826, 0.508], ["O", 0.0995, 0.968, 0.6508], ["Zr", 0.8898, 0.2895, 0.3796], ["Zr", 0.6924, 0.4241, 0.3351], ["O", 0.0345, 0.6702, 0.6118], ["Zr", 0.1681, 0.868, 0.6018], ["O", 0.8926, 0.643, 0.7179], ["Zr", 0.8514, 0.7988, 0.7352], ["O", 0.0355, 0.1687, 0.663], ["O", 0.5705, 0.3627, 0.5101], ["Zr", 0.4689, 0.6956, 0.2843], ["Zr", 0.9425, 0.0344, 0.4169], ["O", 0.4144, 0.45, 0.5839], ["O", 0.7986, 0.0344, 0.5961], ["Zr", 0.7373, 0.162, 0.551], ["O", 0.6312, 0.9526, 0.792], ["O", 0.6034, 0.9778, 0.507], ["Zr", 0.3029, 0.8282, 0.3569], ["O", 0.2398, 0.8369, 0.45], ["O", 0.2296, 0.0055, 0.5374], ["O", 0.2952, 0.5089, 0.2907], ["O", 0.5216, 0.2793, 0.3901], ["O", 0.7546, 0.6115, 0.5345], ["Zr", 0.4176, 0.8093, 0.6563], ["O", 0.5317, 0.7224, 0.7011], ["O", 0.2687, 0.9494, 0.7985], ["O", 0.5856, 0.6264, 0.242], ["O", 0.3967, 0.7353, 0.4842], ["O", 0.0387, 0.9536, 0.7621], ["O", 0.0275, 0.911, 0.4516], ["Zr", 0.7661, 0.0781, 0.6795], ["Zr", 0.7856, 0.7766, 0.2781], ["O", 0.7197, 0.2462, 0.4708], ["O", 0.7491, 0.4509, 0.8306], ["Zr", 0.2035, 0.5655, 0.7403], ["O", 0.2396, 0.6306, 0.6559], ["O", 0.1553, 0.092, 0.3756], ["Zr", 0.3453, 0.5681, 0.5398], ["Ti", 0.0888, 0.2742, 0.5141], ["Zr", 0.0397, 0.4817, 0.6061], ["O", 0.9962, 0.4654, 0.6929], ["O", 0.9523, 0.2966, 0.5442], ["Ti", 0.4172, 0.9038, 0.5035], ["Zr", 0.2327, 0.0242, 0.4437], ["Zr", 0.2499, 0.3101, 0.6469], ["O", 0.9192, 0.0711, 0.8348], ["O", 0.2174, 0.6186, 0.3874], ["O", 0.9505, 0.8384, 0.5657], ["O", 0.382, 0.8055, 0.2852], ["O", 0.7651, 0.2341, 0.6361], ["Ti", 0.8824, 0.7745, 0.4929], ["O", 0.0494, 0.3392, 0.3302], ["Zr", 0.5698, 0.1206, 0.4095], ["Zr", 0.8991, 0.4951, 0.7599], ["O", 0.4282, 0.4473, 0.6992], ["Zr", 0.9839, 0.0321, 0.5959], ["O", 0.9008, 0.9162, 0.3405], ["Zr", 0.439, 0.9537, 0.7996], ["Zr", 0.1115, 0.628, 0.459], ["O", 0.7719, 0.6134, 0.3082], ["O", 0.484, 0.707, 0.5965], ["O", 0.3626, 0.0391, 0.3667], ["O", 0.2355, 0.1989, 0.7296], ["Zr", 0.2088, 0.4259, 0.3809], ["O", 0.6617, 0.869, 0.2623], ["O", 0.6508, 0.4501, 0.6414], ["O", 0.5677, 0.9978, 0.6813], ["Zr", 0.7809, 0.458, 0.4869], ["O", 0.8865, 0.4515, 0.3234], ["O", 0.7748, 0.8418, 0.4579], ["Zr", 0.5776, 0.7915, 0.4415], ["Zr", 0.4054, 0.1988, 0.5474], ["O", 0.5312, 0.3533, 0.2819], ["O", 0.1668, 0.257, 0.8269], ["O", 0.3228, 0.228, 0.4713], ["O", 0.0464, 0.2509, 0.4284], ["O", 0.237, 0.4316, 0.4741], ["Ti", 0.5832, 0.2775, 0.7962], ["Zr", 0.4911, 0.4189, 0.4452], ["O", 0.1289, 0.8129, 0.3339], ["O", 0.2457, 0.1025, 0.2662], ["O", 0.1673, 0.1969, 0.5698], ["O", 0.48, 0.349, 0.8178], ["O", 0.3836, 0.2132, 0.6343], ["O", 0.841, 0.9601, 0.7102], ["O", 0.8542, 0.4533, 0.5678], ["O", 0.0796, 0.5776, 0.796], ["Zr", 0.3684, 0.2247, 0.3268], ["Zr", 0.2371, 0.0203, 0.7253], ["Zr", 0.5364, 0.7453, 0.7868], ["O", 0.4346, 0.0746, 0.4785], ["Zr", 0.0269, 0.1312, 0.7577], ["Zr", 0.7884, 0.1274, 0.8286], ["O", 0.7988, 0.0823, 0.3964], ["O", 0.7008, 0.7232, 0.7911], ["O", 0.5599, 0.1664, 0.5789], ["O", 0.6993, 0.2335, 0.3467], ["Zr", 0.8335, 0.6108, 0.6136], ["O", 0.1805, 0.4167, 0.5918], ["O", 0.5397, 0.7088, 0.3624], ["O", 0.8743, 0.3221, 0.8514], ["O", 0.9479, 0.4445, 0.4391], ["O", 0.6955, 0.5083, 0.4175], ["O", 0.5852, 0.1405, 0.8356], ["O", 0.9538, 0.6594, 0.4729], ["O", 0.1629, 0.5948, 0.5355], ["O", 0.3702, 0.779, 0.747], ["O", 0.5082, 0.5975, 0.4748], ["O", 0.3508, 0.8608, 0.576], ["O", 0.3575, 0.3796, 0.372], ["Zr", 0.5857, 0.2521, 0.6608], ["O", 0.9566, 0.854, 0.2386], ["O", 0.4301, 0.8083, 0.8561], ["Zr", 0.55, 0.5898, 0.6432], ["O", 0.4948, 0.916, 0.4031], ["O", 0.7095, 0.3283, 0.7353], ["H", 0.9611, 0.5416, 0.318], ["H", 0.2113, 0.4746, 0.2697], ["H", 0.5649, 0.5334, 0.2475], ["H", 0.6844, 0.9561, 0.2773], ["H", 0.1266, 0.2394, 0.8649], ["H", 0.84, 0.3795, 0.8651], ["H", 0.724, 0.5131, 0.8475], ["H", 0.3415, 0.7454, 0.872]]}, "definitions": "The barrier for holes is the channel's valence edge less the insulator's, and that for electrons is the insulator's conduction edge less the channel's. By our own rule, the glass's valence edge passes over one filled level for every 20 anions, which in oxides usually puts it 0.2 to 0.7 eV under the highest, and with nitrogen can put it further. Its conduction edge passes over up to as many empty levels that are spread over fewer than ten atoms.", "run_times": ["r²SCAN and HSE06 on the channel in our DFT code, 2 runs (3 to 12 atoms): 10 to 58 s each on 16 vCPUs (AMD EPYC).", "melt, quench and vibrations of the glass with PET-MAD, 6 runs (99 atoms): 1,673 to 2,534 s each on 4 vCPUs (AMD EPYC, Intel Xeon).", "r²SCAN relaxation of the glass in our DFT code, 6 runs (99 atoms): 88 to 442 s each on 16 vCPUs (AMD EPYC, Intel Xeon).", "levels of the glass in our DFT code, once with HSE06 and twice with dielectric-dependent PBE0, 6 runs (99 atoms): 208 to 513 s each on 16 vCPUs (AMD EPYC, Intel Xeon).", "melt and quench of the film with PET-MAD, 16 runs (132 atoms): 1,542 to 2,679 s each on 4 vCPUs (AMD EPYC).", "relaxation of the sheet on the film with PET-MAD and D3, 16 runs (168 atoms): 608 to 863 s each on 4 vCPUs (AMD EPYC).", "r²SCAN+rVV10 relaxation of the stack in our DFT code, 16 runs (168 atoms): 90 to 227 s each on 16 vCPUs (AMD EPYC, Intel Xeon)."]}